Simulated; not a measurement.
{"formula": "Sm2Mn3Sb4S12", "space_group": "P-1", "property": "the gap and the moments in a hybrid functional", "method": {"name": "a hybrid functional, starting from the crystal as relaxed in r²SCAN", "program": "dft", "settings": {"hybrid": "r2SCANh"}, "run_in": "r²SCANh", "as_run": ["The DFT code calculated the crystal as relaxed in r²SCAN, with no atom moved and in its magnetic order, in r²SCANh, which has 10% exact exchange at every range, with the rest of exchange and correlation from r²SCAN."], "in_general": "Bands and any moments are made self-consistent in the hybrid from the ground state's magnetic order, with atoms held and without spin–orbit coupling. The less a crystal screens, the more exact exchange it needs. In our tests against 125 nonmagnetic solids' measured gaps, HSE06 was mostly nearer where PBE0 gave under 5 eV, which averaged 0.5 too wide. PBE0 was nearer above. Beyond 6.5 eV both fell short. The DFT code gives the levels and the moments, and our own scripts find the band edges among them.", "caveats": ["The 4f electrons of Sm are held in the core, so these bands lack their levels, some of which may really lie inside a gap.", "Our PAW files hold the 4f electrons of Sm in the core, as those of a trivalent ion, so its 4f moments and levels are left out unless a method treats that shell by name."]}, "notes": ["The DFT code calculated the crystal as relaxed in r²SCAN, with no atom moved and in its magnetic order, in r²SCANh, which has 10% exact exchange at every range, with the rest of exchange and correlation from r²SCAN.", "The 4f electrons of Sm are held in the core, so these bands lack their levels, some of which may really lie inside a gap."], "structure": {"cell": {"a": 3.877, "b": 10.202, "c": 12.133, "alpha": 93.6, "beta": 98.51, "gamma": 100.7}, "sites": [["Sm", "2i", 0.1135, 0.3455, 0.8622], ["Mn", "1a", 0, 0, 0], ["Mn", "2i", 0.2229, 0.9937, 0.3822], ["Sb", "2i", 0.2829, 0.7349, 0.8201], ["Sb", "2i", 0.493, 0.3351, 0.5523], ["S", "2i", 0.0832, 0.4712, 0.6526], ["S", "2i", 0.1373, 0.0857, 0.1964], ["S", "2i", 0.187, 0.862, 0.544], ["S", "2i", 0.2677, 0.443, 0.1018], ["S", "2i", 0.4174, 0.8187, 0.024], ["S", "2i", 0.478, 0.1967, 0.7123]], "relaxed_in": "r²SCAN", "starting_structure": "a measured one from the Crystallography Open Database"}, "values": {"band_gap_by_r²SCANh_in_eV": 1.71}, "notes_on_the_results": {"notes": ["Band gap (r²SCANh): 1.71 eV, indirect. The least direct gap is 2.03 eV. That is in the zone of the magnetic cell, which is twice as large as the crystal's primitive cell and folds its bands. r²SCAN's own gap is 1.19 eV, and its least direct gap is 1.43 eV.", "Moments in r²SCANh: Mn1 4.32 (4.24 before), Mn2 4.31 (4.23 before) μB, with a net moment of 0.00 μB per formula unit."]}, "run_times": {"this_calculation": ["r²SCANh single point with band energies (42 atoms, 6 k-points, bands at 8 k-points, spin-polarised): 22 min on 32 vCPUs (Intel Xeon)."]}}